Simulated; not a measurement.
{"step": "C2H5* → CH3CH* + H*", "face": "tetragonal MoSi₂(110)", "about": "Part of a network of reactions for the thermal atomic layer deposition of MoSi2 on itself. The slab was cut from the crystal at rev-vdW-DF2's lattice (a = 3.215, c = 7.867 Å), and is 6.8 Å thick, with its lowest 50% of atoms held and Mo and Si outermost. In rev-vdW-DF2 its surface energy is 8% above that of the lowest face that was tried, (112), at chemical potentials midway between those of the film's equilibria with its two neighbouring solids. In rev-vdW-DF2's tests of this slab with Cl, CO and an adatom, a finer k-mesh than the energies' moved an energy of adsorption by up to 0.005 eV (0.2%), a wider cell (where the site was the same) by 0.007 eV (0.3%), and more held layers by 0.04 eV (2.1%), where the percentages are of those energies' mean size. The film is taken to be this form of the crystal, though it may grow in another, or be amorphous.", "method": "Plane-wave PAW DFT in our DFT code. rev-vdW-DF2 made the structures and vibrations, from starts that learned potentials proposed, and r²SCAN+rVV10, optB88-vdW and RPBE are single points on those structures. optB88-vdW is close kin to rev-vdW-DF2, so their agreement shows little, and RPBE has no dispersion, so it binds large fragments too weakly. A star marks what is adsorbed. Each fragment is alone in its cell on a clean face, where a film that grows is crowded and rough. Energies are electronic, with no zero-point energy unless they say so. The slab is Mo28Si56, with its lowest 42 atoms held, in a cell of 1.25 nm² by 25 Å, with a dipole correction. Its k-mesh is 2×2 shifted for structures and 3×3 for energies, which are extrapolated from a Gaussian smearing of 0.2 eV. Each energy had a search for lower electronic states. rev-vdW-DF2's also tested for a magnet, and the other methods have spin only where it found one. Wavenumbers are with the slab held still, so by the reduced mass the stretch of a bond to one of its atoms is too low, by up to about half where that atom is much the lighter. Reactants and products are each at their lowest found, and apart, from runs that aren't among those timed here. Atoms count as bonded within 1.22 times the sum of their covalent radii plus 0.1 Å, and hollows of different stacking aren't told apart.", "search": "The learned potential PET-MAD began 18 scans and 40 guesses with the bonds half made, and refined the lowest, which it also tried at 24 other places. Another learned potential climbed from 32 copies of the lowest tops. DFT tried 3 of the lowest paths, and a lower one may exist. Moves between sites and conformers are taken to be faster than the step. One calculator jumped between all these structures, which is the likely cause of any warning on its trajectory's energy.", "known_errors": ["Against 15 barriers of small molecules on Ru, Rh, Ir and NiAl, derived from measurements (three are those of functionals that match molecular beams, one of them RPBE), the mean absolute error was 0.41 eV (46% of the mean size) in rev-vdW-DF2, 0.50 (55%) in r²SCAN+rVV10, 0.35 (39%) in optB88-vdW and 0.16 (18%) in RPBE. On average rev-vdW-DF2 put the 7 from the gas 0.56 eV (77%) too low, the 5 splittings on the surface 0.29 eV (31%) too low and the 3 recombinations 0.28 eV (22%) too high. In rev-vdW-DF2, 29 differences between them of over 0.2 eV (0.87 on average) were 58% off, and 86% had the right sign. So rev-vdW-DF2 missed our pass mark (0.2 eV and 25%, with differences under 50% off and 85% right in sign). RPBE met it. Trends between faces are barely tested. No measured case had a halogen, a precursor or a large ligand, or was on Mo or a silicide.", "A random 162 steps were searched again on PET-MAD alone, about three times as hard and from another seed. In rev-vdW-DF2 its top was over 0.1 eV lower (about 14% of a typical barrier) in 24, and that much higher in 11. Only 10 of the lower ones were converged saddles that lead to the products, and those were at most 0.5 eV lower.", "As a test of the program alone, VASP made r²SCAN+rVV10 single points on the same structures for 1099 steps of smaller fragments without spin. Its barriers differed from our DFT code's by a mean 0.004 eV (0.6% of their mean size), and by at most 0.03."], "outcome": "The top is a saddle that was converged on DFT's forces, with a negative curvature along its mode. DFT relaxations from its two sides gave the structures before and after it. Those could stop at 0.05 eV/Å, so either may be a shelf and no true minimum.", "top_above_the_reactants_eV": {"rev-vdW-DF2": 0.5, "r²SCAN+rVV10": 0.58, "optB88-vdW": 0.58, "RPBE": 0.6, "range": "0.10 eV, 18% of their mean size (0.08 eV without RPBE)"}, "reaction_energy_eV": {"rev-vdW-DF2": -0.09, "r²SCAN+rVV10": -0.11, "optB88-vdW": 0.03, "RPBE": 0.1, "range": "0.21 eV, of values near zero (0.14 eV without RPBE)", "signs": "differ, but only by RPBE's"}, "rates": {"about": "By transition-state theory, at kT/h over the highest in free energy of the top and the two sides, with no tunnelling, diffusion or count of equivalent paths. Where two fragments meet, a constant is per site, and is to be multiplied by both coverages. The adsorbate's atoms vibrate harmonically on a rigid slab, with imaginary modes and those under 50 cm⁻¹ raised to that, which understates the entropy of what is loosely bound.", "°C": [200, 300, 400], "forward": {"rev-vdW-DF2_zero_point_change_to_the_top_eV": -0.15, "rev-vdW-DF2_prefactor_over_the_top_at_300_°C_per_s": "6.7e+12", "log10_rate_constant_per_s": {"rev-vdW-DF2": [9.0, 9.7, 10.3], "r²SCAN+rVV10": [8.2, 9.1, 9.7], "optB88-vdW": [8.1, 9.0, 9.6], "RPBE": [8.0, 8.9, 9.5], "range": [1.0, 0.8, 0.8], "range_without_RPBE": [0.9, 0.7, 0.7]}}, "backward": {"rev-vdW-DF2_zero_point_change_to_the_top_eV": 0.05, "rev-vdW-DF2_prefactor_over_the_top_at_300_°C_per_s": "5.0e+12", "log10_rate_constant_per_s": {"rev-vdW-DF2": [5.9, 7.1, 8.0], "r²SCAN+rVV10": [4.8, 6.2, 7.2], "optB88-vdW": [6.2, 7.4, 8.2], "RPBE": [6.9, 7.9, 8.6], "range": [2.1, 1.7, 1.4], "range_without_RPBE": [1.4, 1.2, 1.0]}}}, "in_rev-vdW-DF2": {"apart": {"C2H5*": "C to 1 Si", "CH3CH*": "C to 1 Mo and 2 Si; H to 1 Mo", "H*": "H to 1 Mo"}, "along_the_path": {"before": {"eV_against_the_top_on_the_structures_mesh": -0.51, "parting_C1–H2_Å": 1.16, "bonded": "C to 1 Mo and 1 Si; H to 1 Mo"}, "top": {"eV_against_the_top_on_the_structures_mesh": 0.0, "parting_C1–H2_Å": 1.75, "bonded": "C to 1 Mo and 1 Si; H to 1 Mo"}, "after": {"eV_against_the_top_on_the_structures_mesh": -0.16, "parting_C1–H2_Å": 2.46, "bonded": "C to 1 Mo and 1 Si; H to 1 Mo"}}, "at_the_top": {"bonds_to_the_slab_Å": {"C1–Si(s)": [1.89], "C1–Mo(s)": [2.44], "H2–Mo(s)": [1.75]}, "own_bonds_Å": {"C1–H3": 1.1, "C1–C4": 1.52, "C4–H5": 1.1, "C4–H6": 1.1, "C4–H7": 1.1}, "bader_charge_e": -0.97, "bader_charges_e": {"C1": -0.82, "H2": -0.18, "H3": 0.01, "C4": 0.04, "H5": -0.0, "H6": -0.01, "H7": 0.0}, "work_function_eV": {"clean": 4.45, "with_it": 4.35}, "d_band_centre_of_the_bonded_atoms_when_clean_eV": -0.11, "largest_move_of_a_slab_atom_Å": 0.36, "wavenumbers_cm-1": "734i 116 145 202 280 287 429 532 866 946 994 1034 1230 1350 1418 1427 1779 2910 2941 2973 2974", "structure_Å": "C1 0.00 0.00 1.84; H2 -1.26 -1.20 1.71; H3 0.77 -0.68 2.24; C4 -0.74 0.70 2.98; H5 -0.04 1.32 3.56; H6 -1.54 1.35 2.61; H7 -1.20 -0.03 3.66; Si(s) 0.69 0.92 0.35; Mo(s) -1.04 -1.16 -0.03"}}, "run_times": ["a search for a fragment's poses with the learned potential PET-MAD (91 atoms): 164 s on 16 vCPUs (AMD EPYC).", "a search for a step's saddles with the learned potential PET-MAD (91 atoms): 575 s on 16 vCPUs (AMD EPYC).", "rev-vdW-DF2 search for a saddle and its ends in our DFT code, with the learned potential PET-MAD choosing the steps, 2 runs (91 atoms): 435 to 528 s each on 16 vCPUs (AMD EPYC, Intel Xeon).", "rev-vdW-DF2 relaxation of a slab in our DFT code (84 atoms): 23 s on 16 vCPUs (AMD EPYC).", "rev-vdW-DF2 single point on a slab in our DFT code, with a search for lower electronic states, 3 runs (84 to 91 atoms): 23 to 313 s each on 16 vCPUs (AMD EPYC).", "r²SCAN+rVV10 single point on a slab in our DFT code, with a search for lower electronic states, 2 runs (84 to 91 atoms): 89 to 335 s each on 16 vCPUs (AMD EPYC).", "optB88-vdW single point on a slab in our DFT code, with a search for lower electronic states, 2 runs (84 to 91 atoms): 34 to 59 s each on 16 vCPUs (AMD EPYC, Intel Xeon).", "RPBE single point on a slab in our DFT code, with a search for lower electronic states, 2 runs (84 to 91 atoms): 37 to 46 s each on 16 vCPUs (AMD EPYC, Intel Xeon).", "searches for saddles and their ends with a learned potential, and not DFT (91 atoms): 15 s on one shared H100.", "rev-vdW-DF2 force constants of an adsorbate by finite differences in our DFT code, 2 runs (91 atoms): 260 to 266 s each on 16 vCPUs (AMD EPYC)."]}